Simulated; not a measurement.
{"formula": "SrRh6B4", "space_group": "P6/mmm", "property": "optical response and colour of a metal", "method": {"name": "r²SCAN", "program": "dft", "known_error": "In our tests on 21 metals, its reflectance near 633 nm missed the measured one by 4 percentage points in the median, but by 19 to 28 in copper, TiN and AuAl₂, and in an earlier test by 38 in VN."}, "notes": ["The spectrum is that of independent particles, without local fields or spin–orbit coupling. The free electrons' damping isn't calculated, but taken as 0.1 eV. The transitions between bands are smeared by 0.1 eV, and their lifetimes, which would smooth peaks and dips, are left out.", "A reflectance is a flat surface's at normal incidence, and the colour is that of its mirror reflection in daylight. They and ε are means over polarisations. The film is free-standing and has that mean ε, and the sunlight is AM1.5G. The sphere is far smaller than the wavelength, and a value for a range is a mean over photon energy.", "The lowest plasmon is taken as the first energy at which ε₁ rises through zero with an ε₂ under 2, or under 5 if that zero is sharp. The strongest peak of energy loss can lie far higher."], "structure": {"cell": {"a": 5.651, "c": 5.591}, "sites": [["Sr", "1a", 0, 0, 0], ["Rh", "6i", 0.5, 0, 0.2527], ["B", "2c", "1/3", "2/3", 0], ["B", "2d", "1/3", "2/3", 0.5]], "relaxed_in": "r²SCAN", "starting_structure": "a calculated one, made by putting other elements into a structure from the Materials Project or the Crystallography Open Database and relaxing it with the learned potential PET-OMat"}, "values": {"unscreened_plasma_energy_of_free_electrons_eV": 4.55, "least_unscreened_plasma_energy_over_polarisations_eV": 3.62, "polarisation_of_plasmon_and_onset": "along c", "lowest_plasmon_eV": 6.25, "interband_onset_eV": null, "reflectance_percent": {"450 nm": 41, "550 nm": 50, "633 nm": 54, "650 nm": 55}, "permittivity_at_633_nm": {"ε1": -2.5, "ε2": 15}, "interband_ε2": {"0.5 eV": 17, "0.75 eV": 16, "1 eV": 16, "1.25 eV": 23, "1.5 eV": 27, "2 eV": 15, "3 eV": 8.2, "5 eV": 8.4}, "plasmonic_quality_−ε1/ε2_at_633_nm": 0.16, "colour_CIELAB": {"L*": 76, "a*": 1, "b*": 9, "C*": 9}, "sunlight_absorbed_by_an_opaque_piece_percent": 46, "daylight_through_a_10_nm_film_percent": 33, "width_of_hyperbolic_range_eV": 0.0, "absorption_of_a_small_sphere_in_water_um2_per_um3": {"400 to 700 nm": 22, "700 to 1350 nm": 6.0}, "mean_interband_ε2_from_800_to_2500_nm": 20}, "ground_state": {"method": "r²SCAN", "program": "dft", "energy_above_hull_meV_per_atom": 57, "magnetic_order": "none"}, "notes_on_the_results": {"notes": ["The free electrons' plasma energy is 4.55 eV (3.6 across c and 6.0 along c). The plasmon is given for light polarised along c, where the crystal conducts best. That polarisation's ε₁ first rises through zero at 1.64 eV, but with an ε₂ of 15 that is too damped to count as a plasmon. The lowest zero that is sharp, or has little loss, is the plasmon at 6.25 eV. By axis, the lowest plasmons are: none under 8 eV (a zero at 0.71 eV is too damped) across c and 6.25 eV (a zero at 1.64 eV is too damped) along c.", "Up to 8 eV, the mean ε₂ of the transitions between bands has local peaks of 27 at 1.4 eV, 9.3 at 4.8 eV and 6.4 at 7.3 eV. For light polarised along c, the ε₂ of the transitions between bands is already over 1 at 0.3 eV, the lowest energy that is looked at, so no onset is given. A clear window, in which it stays under 1 just above the plasmon, is looked for only where the plasmon lies under 5 eV.", "At 633 nm, by axis, ε is −4.5 + 15i across c and 1.5 + 17i along c. Depending on the polarisation, it reflects 56% across c and 50% along c, a contrast of 6 points.", "Between 0.5 and 5 eV, a small sphere of it in water absorbs with its most prominent peak at 3.52 eV, where its cross-section for each volume is 37 μm² per μm³ and ε is 1.2 + 7.1i. By 5 eV that cross-section has risen further, to 52. The sphere's plasmon needs ε₁ near −3.5 and a small ε₂.", "From 4.96 eV to 6.25 eV, ε₁ is negative for one polarisation and positive for another, and that is the widest of several such stretches. But to count as hyperbolic it has to be larger in size than ε₂ in both, and no such range is 0.05 eV wide. Within that stretch it comes nearest at 5.64 eV, where ε is 1.2 + 6.5i across c and −1.5 + 8.2i along c."]}, "run_times": {"this_property": ["r²SCAN single point with independent-particle optics (11 atoms, 8×8×8 k-mesh, 147 bands, k·p interpolation between the k-points): 1.7 min on 4 vCPUs (AMD EPYC)."]}}